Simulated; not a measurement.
{"formula": "PtS2", "space_group": "P-3m1", "property": "the electronic and static permittivities, Born charges and optical vibrations at Γ", "method": {"name": "the dielectric response, starting from the crystal as relaxed in r²SCAN+D4", "program": "our DFT code", "run_in": "r²SCAN+D4", "as_run": ["Our DFT code calculated the response to a field by perturbation theory in r²SCAN, and the vibrations at Γ from displacements in r²SCAN+D4, for the relaxed crystal."], "by_quantity": ["birefringence: r²SCAN, of the electrons alone, at long wavelengths; in size", "electronic permittivity: r²SCAN", "refractive index: r²SCAN, of the electrons alone, at long wavelengths"], "in_general": "Perturbation theory gives the electronic permittivity and, except in most magnets, the Born charges. Where it can't take the ground state's functional, another stands in. Harmonic vibrations give the ions' part. Against measurements, r²SCAN's electronic permittivity was typically 5% off (HSE06's 2%), at worst 31% high or 66% low, and the top frequency 3%. Across 120 crystals, r²SCAN's static permittivity was typically 4% off below 20, and 21% above. Our DFT code gives the electrons' response and force constants. A repeat uses VASP. Our own scripts take slopes where runs give only forces or Berry phases, impose symmetry and sum rules, find the modes, and apply Gonze and Lee's formulas.", "caveats": ["In our tests r²SCAN's ε∞ was 7% above measurement in GaAs, but 29% in Cu₂O, whose band edge has d states."]}, "notes": ["Our DFT code calculated the response to a field by perturbation theory in r²SCAN, and the vibrations at Γ from displacements in r²SCAN+D4, for the relaxed crystal."], "caution": "Some of these results are doubtful; see the notes after them.", "structure": {"cell": {"a": 3.551, "c": 5.202}, "sites": [["Pt", "1a", 0, 0, 0], ["S", "2d", "1/3", "2/3", 0.2356]], "relaxed_in": "r²SCAN+D4", "starting_structure": "a measured one from the Crystallography Open Database"}, "values": {"electronic_permittivity": "14.09 (in r²SCAN)", "static_permittivity": 15.3, "refractive_index": "3.754 (in r²SCAN)", "birefringence": "1.075 (in r²SCAN)", "lowest_optical_vibration_at_Γ_in_cm⁻¹": 305, "highest_vibration_at_Γ_without_the_longitudinal_shift_in_cm⁻¹": 344, "highest_vibration_at_Γ_with_the_longitudinal_shift_in_cm⁻¹": 344}, "notes_on_the_results": {"notes": ["Electronic permittivity ε∞, with the ions held: 16.63 in the plane of a and b and 9.01 along c, with a mean of 14.09. Well below the gap and above the vibrations, the mean gives a refractive index of 3.754, and the birefringence is 1.075, with the lower index for a field along c. In r²SCAN, whose gaps are usually too narrow, the least direct gap is only 1.10 eV, so the index and the figures that follow from it may be too large. In our tests r²SCAN's ε∞ was 7% above measurement in GaAs, but 29% in Cu₂O, whose band edge has d states.", "Born charges in e, as means over directions: Pt +2.03 (principal values −0.14, +3.12 and +3.12), S −1.02 (principal values −1.56, −1.56 and +0.07).", "Static permittivity, with the ions free and the cell held: 18.4 in the plane of a and b and 9.02 along c, with a mean of 15.3. Of the 1.20 that the ions add to the mean, 1.20 comes from the vibration at 311 cm⁻¹ (kinetic energy 75% S and 25% Pt). The polar vibrations' mean frequency, weighted by what each adds and taken over inverse squares, is 311 cm⁻¹.", "Optical vibrations at Γ, without the longitudinal shift, in cm⁻¹: 305 (×2), 311* (×2), 328*, 344. Those marked * are infrared-active. The lowest one's kinetic energy is 100% S, and the highest one's 100% S. With the field that a long polar wave brings, the polar vibrations reach 328 cm⁻¹ at most, so the highest frequency is still the 344 of one that isn't polar."], "on_the_method": {"caveats": ["In r²SCAN, whose gaps are usually too narrow, the least direct gap is only 1.10 eV, so the index and the figures that follow from it may be too large."]}}, "run_times": {"this_calculation": ["Our DFT code, r²SCAN+D4 finite-difference Γ-point phonons with their ground state (3 atoms, 450 k-points): 20 s on 4 vCPUs (Intel Xeon).", "Our DFT code, r²SCAN DFPT permittivity and Born charges with their ground state (3 atoms, 450 k-points, 576-point k-mesh for the field's response in a reduced basis): 83 s on 4 vCPUs (AMD EPYC).", "Together these used 6.9 vCPU-minutes."]}}